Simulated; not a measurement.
{"formula": "Ba2BiFeS5", "space_group": "Pnma", "property": "a calculation that gave no result", "of": "relaxed structure and ground state", "method": {"name": "vdW-DF3-opt2", "program": "VASP 6.6.1", "in_general": "The crystal is relaxed with density functional theory in VASP, a plane-wave PAW code, using vdW-DF3-opt2, a nonlocal van der Waals functional, with spin. DFT starts from a learned potential's guess (PET-MAD or PET-OMat) where that lies near the starting structure, and from the starting structure too where the guess goes far. A few collinear magnetic orders are tried wherever a moment survives, and the relaxation keeps the starting symmetry unless such an order lowers it. All this is at 0 K, for perfectly ordered crystals, without zero-point energy, spin–orbit coupling or a Hubbard U. VASP gives the energies, forces and stresses, and our own optimiser moves the atoms and the cell, with the stress corrected for the finite cutoff."}, "notes": ["Its times may leave out other runs that it had begun."], "structure": {"relaxed_in": null, "starting_structure": "a measured one from the Crystallography Open Database", "before_relaxation": {"space_group": "Pnma", "cell": {"a": 12.121, "b": 8.913, "c": 8.837}, "sites": [["Ba", "8d", 0.1774, 0.0089, 0.1166], ["Bi", "4c", 0.4827, 0.25, 0.9673], ["Fe", "4c", 0.4052, 0.25, 0.3279], ["S", "4c", 0.0054, 0.25, 0.963], ["S", "4c", 0.2249, 0.25, 0.3835], ["S", "4c", 0.2854, 0.25, 0.8737], ["S", "8d", 0.0552, 0.5457, 0.6815]]}}, "notes_on_the_results": {"notes": ["It was stopped before it finished."]}, "run_times": {"this_calculation": ["The learned potential PET-OMat, first guess at the structure, which DFT may not use (36 atoms): 11 s on 4 vCPUs (AMD EPYC).", "VASP, vdW-DF3-opt2 single point, 17 runs: from 3.6 min (36 atoms, 18 k-points, light settings) to 80 min (72 atoms, 12 k-points, spin-polarised) on 32 vCPUs, summing to 6.3 h.", "The learned potential PET-OMat, finite-difference Hessian to precondition DFT's relaxation, 2 runs: 12 s (36 atoms) and 20 s (72 atoms) on 4 vCPUs (AMD EPYC).", "VASP, vdW-DF3-opt2 relaxation, 2 runs (spin-polarised): 63 min (36 atoms, 18 k-points, 5 steps) and 3.8 h (72 atoms, 9 k-points, 8 steps) on 32 vCPUs (AMD EPYC).", "VASP, vdW-DF3-opt2 single point with band energies, unfinished (72 atoms, 12 k-points, spin-polarised): 10 h on 32 vCPUs (Intel Xeon).", "Together these used 677 vCPU-hours."]}}